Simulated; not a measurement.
{"formula": "NdNi2Sn2", "space_group": "I4/mmm", "property": "Bader charges", "method": {"name": "r²SCAN, with Bader's analysis of the density", "program": "our DFT code", "known_error": "In our tests on ten compounds of lanthanides with 4f in the core, our DFT code's charge on the lanthanide was 0.03 to 0.08 e higher than VASP's, and no other element's differed by more."}, "notes": ["A Bader charge is not an oxidation state: in a salt it's usually smaller, and in an alloy it also counts how the atoms share the space.", "Our own script averages the atoms' charges, and gives any maximum of the density on a bond between two like atoms of a non-metal or metalloid to those atoms.", "Electrons between the atoms, as in an electride, count as an atom's unless the density has a maximum there.", "The values leave out spin–orbit coupling.", "The remaining notes are on the crystal's structure and ground state.", "A real form can lie above another if it is made at high pressure or temperature. DFT can also misrank two forms, as r²SCAN puts rutile above anatase, and hcp Co above bcc.", "Nd is calculated as trivalent, with its 4f electrons held in the core, so their moment and levels are left out. Its PAW file is pslibrary's, regenerated with an added f projector that was set by agreement with VASP.", "The ground state's values with spin–orbit coupling are our DFT code's without it, plus the changes that VASP finds in r²SCAN, since our DFT code can't add it with our PAW files that hold 4f electrons in the core."], "caution": "The crystal's structure or ground state is in some doubt; see the notes after the results.", "structure": {"cell": {"a": 4.408, "c": 10.397}, "sites": [["Nd", "2a", 0, 0, 0], ["Ni", "4d", 0, 0.5, 0.25], ["Sn", "4e", 0, 0, 0.3623]], "relaxed_in": "r²SCAN", "starting_structure": "a calculated one from the Materials Project"}, "values": {"mean_charges_e": {"Nd": 1.56, "Ni": -0.49, "Sn": -0.29}, "mean_basin_volumes_Å3": {"Nd": 21.3, "Ni": 16.2, "Sn": 23.7}}, "ground_state": {"method": "r²SCAN", "program": "our DFT code", "energy_above_hull_meV_per_atom": 49, "magnetic_order_without_4f_moments": "none"}, "notes_on_the_results": {"notes": ["The remaining notes are on the crystal's structure and ground state.", "The crystal lies 49 meV per atom above another structure of this formula, one from the Materials Project in space group P4/nmm."]}, "run_times": {"this_property": ["Our DFT code, r²SCAN single point with Bader charges (5 atoms, 864 k-points): 21 s on 4 vCPUs (AMD EPYC)."]}}